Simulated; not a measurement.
{"formula": "Y2Ag3AuAl4", "space_group": "P-4m2", "property": "relaxed structure and formation energy", "method": {"name": "r²SCAN", "program": "dft", "known_error": "On alloys and other crystals with few anions or none in our tests, it missed measured formation enthalpies by 0.05 eV per atom and volumes by 1.5% on average. Its competing phases and elements may have used any of our builds. Put on one zero, their energies agreed within 0.13 meV per atom in nine of ten, but about one magnetic run in fifty ended in another state."}, "notes": ["A learned potential took the relaxation's first steps, and DFT finished it. No distortion of lower symmetry was looked for, except any that an order of spins or orbitals brings, so the crystal may be unstable against one.", "The values with spin–orbit coupling rest on a further run, with no atom moved. All the others leave it out.", "The hull is built from a list of measured and predicted phases of these elements, in the same method. Most of those were relaxed by a learned potential and then loosely by DFT, which in a few left the potential's cell as it was.", "In our tests the cohesive energies of 22 transition metals missed by 0.4 eV per atom on average, and a compound carries its elements' errors in proportion.", "The states at the Fermi level are averaged over about 0.1 eV.", "A label such as Ag1 counts that element's sites, in the structure's order.", "The formation energy is relative to hcp Y (ferromagnetic in r²SCAN, unlike the real metal; the moments lower that metal by about 40 meV per Y atom), fcc Ag, fcc Au and fcc Al.", "Our list of phases has no other structure of this formula, so none was compared."], "structure": {"cell": {"a": 4.289, "c": 10.717}, "sites": [["Y", "2g", 0, 0.5, 0.2488], ["Ag", "1a", 0, 0, 0], ["Ag", "2g", 0, 0.5, 0.6363], ["Au", "1b", 0.5, 0.5, 0], ["Al", "1c", 0.5, 0.5, 0.5], ["Al", "1d", 0, 0, 0.5], ["Al", "2g", 0, 0.5, 0.8679]], "relaxed_in": "r²SCAN", "before_relaxation": {"source": "a calculated one from the Alexandria database", "space_group": "P-4m2", "cell": {"a": 4.318, "c": 10.777}, "sites": [["Y", "2g", 0, 0.5, 0.2479], ["Ag", "1a", 0, 0, 0], ["Ag", "2g", 0, 0.5, 0.6361], ["Au", "1b", 0.5, 0.5, 0], ["Al", "1c", 0.5, 0.5, 0.5], ["Al", "1d", 0, 0, 0.5], ["Al", "2g", 0, 0.5, 0.8671]]}}, "values": {"formation_energy_eV_per_atom": -0.441, "energy_above_hull_meV_per_atom": 66, "cohesive_energy_eV_per_atom": 3.9, "band_gap_eV": 0.0, "states_at_fermi_level_per_eV_per_atom": 0.46, "unenhanced_sommerfeld_coefficient_mJ_per_K2_per_mol_of_atoms": 1.07, "density_g_per_cm3": 6.79, "volume_Å3_per_atom": 19.72, "magnetic_order": "none", "formation_energy_with_spin_orbit_eV_per_atom": -0.45, "band_gap_with_spin_orbit_eV": 0.0, "states_at_fermi_level_with_spin_orbit_per_eV_per_atom": 0.45, "dimensions_of_bonding": 3, "is_polar": false, "nearest_neighbours_Å": {"Ag–Al": 2.48, "Au–Al": 2.57, "Y–Ag": 3.27}, "neighbours": {"Y": "6 Ag (4 at 3.27 and 2 at 3.42 Å), 8 Al (4 at 3.28 and 4 at 3.44 Å) and 2 Au at 3.42 Å", "Ag1": "4 Al at 2.57 Å, 4 Au at 3.03 Å and 4 Y at 3.42 Å [distorted cuboctahedron]", "Ag2": "5 Al (1 at 2.48 and 4 at 2.60 Å) and 4 Y at 3.27 Å", "Au": "4 Al at 2.57 Å, 4 Ag at 3.03 Å and 4 Y at 3.42 Å [distorted cuboctahedron]", "Al1 and Al2": "4 Ag at 2.60 Å, 4 Al at 3.03 Å and 4 Y at 3.44 Å [distorted cuboctahedron]", "Al3": "3 Ag (1 at 2.48 and 2 at 2.57 Å), 2 Au at 2.57 Å and 4 Y at 3.28 Å"}, "lowest_mixture_of_other_formulas": [{"formula": "Y2Ag4Al3", "space_group": "C2/m", "share_of_atoms": 0.438, "formation_energy_eV_per_atom": -0.415, "structure_is_from": "our own calculations"}, {"formula": "Y3Au4Al7", "space_group": "C2/m", "share_of_atoms": 0.35, "formation_energy_eV_per_atom": -0.75, "structure_is_from": "Alexandria"}, {"formula": "Y2Ag5Al5", "space_group": "Pmmm", "share_of_atoms": 0.126, "formation_energy_eV_per_atom": -0.354, "structure_is_from": "OQMD"}, {"formula": "YAg8Al4", "space_group": "I4/mmm", "share_of_atoms": 0.086, "formation_energy_eV_per_atom": -0.208, "structure_is_from": "OQMD"}], "energy_above_that_mixture_meV_per_atom": 66}, "notes_on_the_results": {"notes": ["No lower state came from starting with parallel or opposed spins."]}, "run_times": {"relaxation_and_ground_state": ["The learned potential PET-MAD, first guess at the structure, which DFT may not use (10 atoms): 10 s on 4 vCPUs (AMD EPYC).", "r²SCAN single point, 8 runs (10 atoms): from 10 s (192 k-points, light settings) to 27 s (192 k-points, spin-polarised, light settings) on 4 vCPUs (AMD EPYC), summing to 2.4 min.", "r²SCAN single point, 4 runs (20 atoms, spin-polarised, light settings): from 15 s (98 k-points) to 29 s (96 k-points) on 16 vCPUs (AMD EPYC), summing to 82 s.", "r²SCAN relaxation (10 atoms, 196 k-points, 5 steps): 21 s on 4 vCPUs (AMD EPYC).", "r²SCAN relaxation (10 atoms, 432 k-points, 4 steps): 14 s on 16 vCPUs (AMD EPYC).", "r²SCAN single point with band energies (10 atoms, 256 k-points, bands at 130 k-points): 12 s on 16 vCPUs (AMD EPYC).", "r²SCAN single point with density of states (10 atoms, 147 k-points, 1,176-point k-mesh for the density of states): 8 s on 16 vCPUs (AMD EPYC).", "r²SCAN+SOC single point with density of states (10 atoms, 147 k-points, 1,176-point k-mesh for the density of states): 28 s on 16 vCPUs (AMD EPYC).", "Together these used 50 vCPU-minutes."]}}